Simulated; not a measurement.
{"formula": "Sr2AuZn4Si3", "space_group": "P-4m2", "property": "electric field gradients and quadrupole couplings", "method": {"name": "r²SCAN", "program": "dft", "known_error": "These runs use's own PAW data, which differ from the ground state's."}, "notes": ["The gradients are for atoms at rest. Vzz is the tensor's principal value of largest size. A coupling is the size of eQVzz/h, for the isotope's tabulated quadrupole moment Q (Stone, IAEA, INDC(NDS)-0833, 2021). A site's number counts its element's sites in the structure's order.", "Spin–orbit coupling is left out, which can move the gradients at and beside Au. In our tests it moved some heavy elements' by next to nothing, and Bi's in Bi₂Se₃ by over half."], "caution": "Some of these results are doubtful; see the notes after them.", "values": {"sites": {"Sr": {"Vzz_1e21_V_per_m2": -2.43, "asymmetry": 0.7, "isotope": "87Sr", "quadrupole_coupling_size_MHz": 17.9, "highest_NQR_line_MHz": 2.86}, "Au": {"Vzz_1e21_V_per_m2": -9.66, "asymmetry": 0.0, "Vzz_axis": "along c", "isotope": "197Au", "quadrupole_coupling_size_MHz": 128, "highest_NQR_line_MHz": 63.9}, "Zn1": {"Vzz_1e21_V_per_m2": -2.55, "asymmetry": 0.0, "isotope": "67Zn", "quadrupole_coupling_size_MHz": 7.51, "highest_NQR_line_MHz": 2.25}, "Zn2": {"Vzz_1e21_V_per_m2": -2.57, "asymmetry": 0.0, "isotope": "67Zn", "quadrupole_coupling_size_MHz": 7.58, "highest_NQR_line_MHz": 2.27}, "Zn3": {"Vzz_1e21_V_per_m2": -2.9, "asymmetry": 0.65, "isotope": "67Zn", "quadrupole_coupling_size_MHz": 8.56, "highest_NQR_line_MHz": 2.4}, "Si1": {"Vzz_1e21_V_per_m2": -4.95, "asymmetry": 0.0}, "Si2": {"Vzz_1e21_V_per_m2": 0.18, "asymmetry": 0.54}}}, "structure": {"cell": {"a": 4.254, "c": 10.682}, "sites": [["Sr", "2g", 0, 0.5, 0.2539], ["Au", "1a", 0, 0, 0], ["Zn", "1c", 0.5, 0.5, 0.5], ["Zn", "1d", 0, 0, 0.5], ["Zn", "2g", 0, 0.5, 0.862], ["Si", "1b", 0.5, 0.5, 0], ["Si", "2g", 0, 0.5, 0.6316]], "relaxed_in": "r²SCAN", "starting_structure": "a calculated one from the Alexandria database"}, "ground_state": {"method": "r²SCAN", "program": "dft", "energy_above_hull_meV_per_atom": 77, "magnetic_order": "none"}, "notes_on_the_results": {"notes": ["At Au, a coarser mesh of k-points changes the gradient by 6%.", "By Löwdin's projections in the DFT code, Au's d orbitals hold 9.68 electrons, and dxy + dx²−y² − (dxz + dyz)/2 − dz² is 0.00, with z along the axis of Vzz. These counts move charge from anions to cations, so they compare only between sites with like neighbours, and to about 0.03 electron. A positive imbalance makes Vzz more positive, but uneven p orbitals, which aren't counted, often outweigh it.", "The gradient at Au is less sure than the known error says. Those of linear gold(I) were 11 to 38% too small, and those of square-planar gold(III) up to 1.9 mm/s off, most of all where the measured one is near zero.", "At Sr, Zn1, Zn2, Zn3, Si1 and Si2, a coarser mesh of k-points may change the gradient by up to a quarter, or by 0.04 × 10²¹ V/m² where it is small."]}, "run_times": {"this_property": ["r²SCAN single point with electric field gradients (10 atoms, 1,960 k-points): 2.2 min on 4 vCPUs (Intel Xeon).", "r²SCAN single point with electric field gradients on a coarser k-mesh as a check (10 atoms, 968 k-points): 31 s on 4 vCPUs (Intel Xeon).", "r²SCAN single point (10 atoms, 432 k-points): 35 s on 4 vCPUs (AMD EPYC).", "Together these used 13 vCPU-minutes."]}}